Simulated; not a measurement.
{"formula": "Ga3Al2P3S3", "space_group": "Pmm2", "property": "point defect", "of": {"defect": "O on P's site", "site": ["P", "2g", 0, 0.1737, 0.2393]}, "method": {"name": "HSE06 supercell at one k-point, with the atoms held where r²SCAN left them after a search in PBEsol, and corrected for its size", "program": "VASP 6.6.1, with our DFT code for the band gap and the permittivities, our DFT code for the step to the valence-band top, and pydefect 0.10.1 for the correction", "known_error": "Twenty donors' levels were 0.13 eV from measured ones on average, but the eight deeper than 0.1 eV were 0.3 off and the worst 1.2. Any check of this hybrid's levels against measurement, here or in the notes, used r²SCAN's step from the supercell's highest filled level to the valence-band top. None was repeated with the hybrid's own step, which is used here. That step is calculated in our DFT code, and is taken to be the same in VASP."}, "notes": ["Only the nearest neighbours are listed, so longer bonds may be left out.", "The remaining notes are on the crystal's structure and ground state.", "The gap in r²SCAN is typically 20 to 30% too narrow, by our tests."], "caution": "Some of these results are doubtful; see the notes after them.", "structure": {"cell": {"a": 3.784, "b": 11.364, "c": 5.423}, "sites": [["Ga", "1a", 0, 0, 0], ["Ga", "2h", 0.5, 0.1678, 0.492], ["Al", "2g", 0, 0.344, 0.9824], ["P", "1c", 0.5, 0, 0.7445], ["P", "2g", 0, 0.1737, 0.2393], ["S", "1b", 0, 0.5, 0.2175], ["S", "2h", 0.5, 0.3362, 0.7348]], "relaxed_in": "r²SCAN", "starting_structure": "a calculated one, made by putting other elements into a structure from the Materials Project or the Crystallography Open Database and relaxing it with the learned potential PET-OMat"}, "values": {"host_band_gap_eV": 2.67, "stable_charges": [1, -1], "further_charges_may_be_stable": true, "transition_levels": [{"charges": "+1/-1", "above_valence_band_eV": 1.47, "below_conduction_band_eV": 1.21}]}, "ground_state": {"method": "r²SCAN", "program": "our DFT code", "energy_above_hull_meV_per_atom": 37, "magnetic_order": "none"}, "notes_on_the_results": {"notes": ["Charges from +1 to −3 were calculated, in a supercell of 66 atoms whose images lie 10.8 Å apart. There, at one mean-value k-point, away from Γ, VASP relaxed 20 defect structures with PBEsol, and then, with r²SCAN, the best at each charge that the defect held. A relaxation stops, often at its first step in the second functional, once it is predicted to gain under 4 meV more in the first or 8 meV in the second, and that gain is counted. One that runs out of steps may have up to 50 meV left. The size correction (after Kumagai and Oba) uses a static permittivity of 8.6 to 10.1 by axis. Of two sites it is on the one that is lowest at a charge of +1, by 0.37 eV in PBEsol. Its other charges were started only there, and on another site its levels may differ.", "VASP then ran HSE06 on five of the defect's structures and on the perfect cell, with the atoms held. Those are the states that were stable in r²SCAN or might become so, and the hybrid hasn't tested any other charge. The valence-band top is the perfect cell's highest level, moved by HSE06's own step from its k-point to the true top, and the gap of 2.7 eV is HSE06's by our DFT code. The step from the perfect cell's highest filled level to the valence-band top is 0.23 eV, by two HSE06 runs in our DFT code on r²SCAN's structures: the perfect supercell at its one k-point, and the crystal's own cell on a k-mesh. Having only one k-point shifts that level, usually downwards through the exact exchange, and counting the step from it cancels that error.", "As the Fermi level rises through the gap, the defect's charge goes from +1 to −1. (+1/−1) lies 1.47 eV above the valence-band top and 1.21 eV below the conduction-band bottom. It takes more than one electron at once, but there the charge 0 lies 0.06 eV higher, so near that a negative U isn't shown.", "Counting from the valence-band top, the study from r²SCAN's energies, in the same gap, has (+1/−1) at 1.44 eV.", "At a charge of +1, it has 1 Al at 1.86 Å and 2 Ga at 2.03 Å, where P had 3 Ga at 2.35 Å and 1 Al at 2.39 Å (of which 1 Ga is now 3.29 Å away), and lies 0.4 Å off the site. At a charge of −1, it has 1 Al at 1.79 Å and 2 Ga at 1.91 to 2.13 Å, where P had 3 Ga at 2.35 Å and 1 Al at 2.39 Å (of which 1 Ga is now 2.97 Å away), and lies 0.8 Å off the site, and one Ga atom has moved 0.9 Å towards the defect's site.", "HSE06 often makes so wide a gap too narrow, by a few tenths of an eV or, in the widest, by over 2 eV, so levels may lie further from one edge or both than is given, and one just inside the true gap may be missed."]}, "run_times": {"this_property": ["Our DFT code, r²SCAN single point (11 atoms, 40 k-points): 10 s on 4 vCPUs (Intel Xeon).", "Our DFT code, HSE06 single point with band energies (11 atoms, 36 k-points, bands at 4 k-points): 73 s on 16 vCPUs (Intel Xeon).", "Our DFT code, r²SCAN single point with band energies (11 atoms, 96 k-points, bands at 4 k-points): 18 s on 4 vCPUs (Intel Xeon).", "Our DFT code, r²SCAN DFPT Γ-point phonons, permittivity and Born charges with their ground state (11 atoms, 64 k-points, further k-points of its own for the field's response): 59 s on 16 vCPUs (Intel Xeon).", "pydefect, finite-size charge corrections, 25 runs: 2 to 4 s each on 4 vCPUs (AMD EPYC), summing to 65 s.", "Our DFT code, HSE06 single point of the perfect supercell for the step to the valence-band top (66 atoms, 1 k-point): 32 s on 16 vCPUs (Intel Xeon).", "Our DFT code, HSE06 single point with band edges for the step to the valence-band top (11 atoms, 105 k-points): 18 s on 16 vCPUs (Intel Xeon).", "Its runs, timed or not, include those on the perfect crystal, and the semilocal search for the defect's structures."]}}